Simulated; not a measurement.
{"formula": "Rb2Mg3I8", "space_group": "C2/m", "property": "orbital make-up of the electronic states", "method": {"name": "r²SCAN+rVV10, with Löwdin's projections of the states", "program": "our DFT code", "known_error": "In our tests on 61 crystals, our DFT code and VASP agreed within 0.05 eV on a centre and 1 point on a share nine times in ten, but another choice of orbitals often changes a share by 10 to 60% of itself, and typically moves a centre by 0.1 eV, or by 0.3 for an early metal's d and 0.7 for a metal's p."}, "notes": ["Our DFT code projects the states on free atoms' orbitals, made orthogonal by Löwdin's method, and our own script averages over energy, so counts and shares are approximate.", "A shell's centre is the mean energy of the middle 80% of its filled states, over all its element's atoms, and its marks are the means around their 10% and 90% points. Its count includes its share of the bonds, so a formally empty shell has one too.", "Energies are from the valence-band top, and states are counted down to −17 eV. A shell may have gaps between its marks, so its centre is a mean and needn't be a level. Weight in a distant band can pull a mark far out, and the centre too.", "The shares of the highest filled and the lowest empty state are means over any states that are degenerate with them. Those within 0.3 eV can differ, since a flatter band nearby can outweigh that state.", "These states are calculated without spin–orbit coupling, which would split I 5p and Rb 4p.", "The remaining notes are on the crystal's structure and ground state.", "The gap of a halide in r²SCAN+rVV10 is typically 25 to 35% too narrow, by our tests.", "With spin–orbit coupling a gap in r²SCAN+rVV10 is usually too narrow, so it needn't be nearer the real one than the gap without."], "caution": "Some of these results are doubtful; see the notes after them.", "values": {"filled_shells": {"Rb 4p": {"electrons_per_atom": 6.0, "centre_eV": -9.98, "lower_mark_eV": -10.1, "upper_mark_eV": -9.9}, "I 5p": {"electrons_per_atom": 5.7, "centre_eV": -1.32, "lower_mark_eV": -2.8, "upper_mark_eV": -0.3}}, "shares_within_0.3_eV_of_the_valence_band_top_percent": {"I 5p": 99, "the rest": 1}, "shares_within_0.3_eV_of_the_conduction_band_bottom_percent": {"I 5p": 14, "the rest": 86}, "shares_of_the_highest_filled_state_percent": {"I 5p": 99, "the rest": 1}, "shares_of_the_lowest_empty_state_percent": {"I 5p": 5, "the rest": 95}}, "structure": {"cell": {"a": 17.502, "b": 8.555, "c": 7.459, "beta": 106.91}, "sites": [["Rb", "4i", 0.257, 0, 0.8319], ["Mg", "2a", 0, 0, 0], ["Mg", "4h", 0, 0.2602, 0.5], ["I", "4i", 0.098, 0, 0.3969], ["I", "4i", 0.3944, 0, 0.56], ["I", "8j", 0.0947, 0.2404, 0.8923]], "relaxed_in": "r²SCAN+rVV10", "starting_structure": "a calculated one from the Alexandria database"}, "ground_state": {"method": "r²SCAN+rVV10", "program": "our DFT code", "energy_above_hull_meV_per_atom": 47, "magnetic_order": "none"}, "notes_on_the_results": {"notes": ["The highest energy at which Rb 4p holds most of the states is −9.82 eV, and the next band begins 6.35 eV above that.", "The rest of the states lies in shells that aren't named, such as most elements' outer s, or in no orbital, as between the atoms. At the conduction-band bottom it is so large that the named shells are a poor description. Most metals' empty p shells aren't projected on, so their neighbours' counts and shares take in part of that weight."]}, "run_times": {"this_property": ["Our DFT code, r²SCAN+rVV10 single point with density of states (13 atoms, 4×4×4 k-mesh, 8×8×8 k-mesh for the density of states): 70 s on 16 vCPUs (Intel Xeon)."]}}